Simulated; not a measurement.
{"material": "amorphous La₀.₅Tb₀.₅O₁.₀₉N₀.₂₇ on Si", "family": "amorphous insulators on silicon, germanium and other cubic channels", "design": {"channel": "Si", "host": "Tb", "guest": "La", "share": 0.5, "nitrogen": 0.2}, "what": "one periodic stack of amorphous La₀.₅Tb₀.₅O₁.₀₉N₀.₂₇ and Si(001), with two interfaces", "formula": "La23Tb23N16O61Si88", "method": "A stack is periodic, with two abrupt interfaces on Si(001), and has no native oxide, interlayer, hydrogen or fixed charge. The insulator has just enough extra anions to take the electrons of the faces' cut bonds. The insulator was melted and quenched between the faces by the learned potential PET-MAD, with every mass set to 25 u, under restraints that keep the channel whole, its back bonds free of anions, the anions apart and the film unpolarised. Then r²SCAN relaxed it for up to about eight steps at one k-point, with the channel's inner planes held, and lined up the two sides by the potentials at their atoms. The insulator's edges are medians over 6 cells of the glass alone, which PET-MAD quenched and r²SCAN relaxed. They are from PBE0 with 1/ε∞ of exact exchange, in one snapshot of PET-MAD's zero-point and 300 K vibrations. The channel's edges are HSE06's at r²SCAN's lattice, with the valence edge raised as spin–orbit coupling raises r²SCAN's. The code is our DFT code, but for the channel's lattice and spin–orbit shift and the glass's ε∞, which are VASP's.", "check_against_measurements": {"summary": "This method failed its check, against internal photoemission from one group on 12 channels and photoemission from seven groups on silicon. Between channels, a change in the insulator's conduction edge over the channel's valence edge was 0.68 eV off (root mean square), where 0.5 was allowed and predicting no change gives 0.70. A change of insulator was 0.69 eV off for electrons, against 0.64, and 0.87 for holes, against 0.92. Without silica, both were about twice as far off as predicting no change. Against internal photoemission, the conduction edges of insulators other than silica lay 0.5 eV too low on silicon, on average, and 0.5 eV too high on germanium. Barriers for holes were 0.7 eV too high on average, and Al₂O₃'s and HfO₂'s on silicon 0.9 to 2.3 eV too high. Nine of the alloy channels weren't compared, SiGe among them. The channel's gap, which the barrier for electrons subtracts, is unchecked, as are the density, the permittivity and the bonds.", "properties": {}}, "known_limit": "Where our DFT code holds a lanthanide's 4f shell in the core, it uses pslibrary's PAW files with an added f projector. That projector was set by agreement with VASP, so a repeat in VASP isn't wholly independent.", "caveats": ["The potential feels no long-range field, and it sets where the ions near the interface end up, and so the interface's dipole. Melting eight pairs again in r²SCAN moved their mean barriers by up to 0.7 eV, and the standard errors leave that out.", "A stack has a gap if r²SCAN gives it over 0.3 eV at its one k-point. The others are averaged in, and the mean is unsound if they are the majority.", "The learned potential treated Tb as Y. DFT has Tb with its 4f shell in the core, so the edges leave out any 4f levels.", "By our own rule, a cell is partly crystallised if its cations' strongest Bragg peak is over half a perfect crystal's. Glassy ones have 0.15 to 0.4 of it, and some lie between.", "The hybrid's gaps of these glasses can miss those of real films by about 2 eV either way. Silica's is 9.9 eV against a measured 8.9 (Afanas'ev and Stesmans, 2000)."], "against_photoemission": "This very pair wasn't compared. In the check's AlLaO₃ on Si, the insulator's conduction edge over the channel's valence edge is within 0.1 eV of one group's measured value, and the barrier for holes is 0.36 eV above what follows from that group's gap of the insulator. In the check's LaLuO₃ on Si, the insulator's conduction edge over the channel's valence edge is 0.12 eV below one group's measured value, and the barrier for holes is 0.21 eV above what follows from that group's gap of the insulator. In the check's LaScO₃ on Si, the insulator's conduction edge over the channel's valence edge is 0.18 eV below one group's measured value, and the barrier for holes is within 0.1 eV of what follows from that group's gap of the insulator. Nitrogen moves the valence edge, and this design may miss by another amount.", "this_stack": {"electron_barrier_ev": 1.047, "hole_barrier_ev": 1.26, "r2scan_gap_at_one_k_point_ev": 1.195}, "mean_of_all_stacks": {"electron_barrier_ev": 1.072, "hole_barrier_ev": 1.227, "percent_with_a_gap": 80.0}, "partly_crystallised": false, "strongest_bragg_peak_of_the_cations": 0.312, "mean_atom_of_the_channel_faces": {"bonds_to_insulator_anions": 2.0, "bonds_to_insulator_cations": 0.0, "bonds_along_the_face": 0.0, "share_with_under_four_bonds": 0.0}, "largest_force_left_ev_angstrom": 0.064, "quench_ps": 14.1, "structure_from_learned_potential": {"lattice_angstrom": [[10.88, 0.0, 0.0], [0.0, 10.88, 0.0], [0.0, 0.0, 33.325]], "sites_fractional": [["Si", 0.0206, 0.0164, 0.4141], ["Si", 0.2355, 0.2158, 0.4097], ["Si", 0.9848, 0.4837, 0.401], ["Si", 0.287, 0.7672, 0.4159], ["Si", 0.4917, 0.982, 0.4106], ["Si", 0.7874, 0.2605, 0.4062], ["Si", 0.5248, 0.5186, 0.4083], ["Si", 0.7269, 0.7275, 0.4062], ["Si", 0.1335, 0.3674, 0.3673], ["Si", 0.3776, 0.1164, 0.3684], ["Si", 0.1317, 0.87, 0.374], ["Si", 0.3807, 0.6278, 0.3688], ["Si", 0.63, 0.369, 0.3693], ["Si", 0.8866, 0.1159, 0.3671], ["Si", 0.6226, 0.872, 0.3669], ["Si", 0.8708, 0.6251, 0.3649], ["Si", 0.0026, 0.2487, 0.326], ["Si", 0.2476, 0.9951, 0.328], ["Si", 0.0041, 0.7534, 0.3285], ["Si", 0.2535, 0.5017, 0.3276], ["Si", 0.4995, 0.2483, 0.328], ["Si", 0.7503, 0.9986, 0.3272], ["Si", 0.4992, 0.7501, 0.3256], ["Si", 0.7479, 0.4967, 0.3258], ["Si", 0.125, 0.125, 0.2857], ["Si", 0.375, 0.375, 0.2857], ["Si", 0.125, 0.625, 0.2857], ["Si", 0.375, 0.875, 0.2857], ["Si", 0.625, 0.125, 0.2857], ["Si", 0.875, 0.375, 0.2857], ["Si", 0.625, 0.625, 0.2857], ["Si", 0.875, 0.875, 0.2857], ["Si", 0.0, 0.0, 0.2449], ["Si", 0.25, 0.25, 0.2449], ["Si", 0.0, 0.5, 0.2449], ["Si", 0.25, 0.75, 0.2449], ["Si", 0.5, 0.0, 0.2449], ["Si", 0.75, 0.25, 0.2449], ["Si", 0.5, 0.5, 0.2449], ["Si", 0.75, 0.75, 0.2449], ["Si", 0.125, 0.375, 0.204], ["Si", 0.375, 0.125, 0.204], ["Si", 0.125, 0.875, 0.204], ["Si", 0.375, 0.625, 0.204], ["Si", 0.625, 0.375, 0.204], ["Si", 0.875, 0.125, 0.204], ["Si", 0.625, 0.875, 0.204], ["Si", 0.875, 0.625, 0.204], ["Si", 0.0, 0.25, 0.1632], ["Si", 0.25, 0.0, 0.1632], ["Si", 0.0, 0.75, 0.1632], ["Si", 0.25, 0.5, 0.1632], ["Si", 0.5, 0.25, 0.1632], ["Si", 0.75, 0.0, 0.1632], ["Si", 0.5, 0.75, 0.1632], ["Si", 0.75, 0.5, 0.1632], ["Si", 0.125, 0.125, 0.1224], ["Si", 0.375, 0.375, 0.1224], ["Si", 0.125, 0.625, 0.1224], ["Si", 0.375, 0.875, 0.1224], ["Si", 0.625, 0.125, 0.1224], ["Si", 0.875, 0.375, 0.1224], ["Si", 0.625, 0.625, 0.1224], ["Si", 0.875, 0.875, 0.1224], ["Si", 0.998, 0.0031, 0.0816], ["Si", 0.2475, 0.2548, 0.0804], ["Si", 0.9996, 0.4999, 0.0785], ["Si", 0.2492, 0.7487, 0.0802], ["Si", 0.4964, 0.003, 0.0812], ["Si", 0.7465, 0.2545, 0.0812], ["Si", 0.4934, 0.5049, 0.0805], ["Si", 0.7497, 0.7491, 0.0818], ["Si", 0.1274, 0.3768, 0.0356], ["Si", 0.3734, 0.1301, 0.0397], ["Si", 0.1256, 0.8796, 0.0411], ["Si", 0.3643, 0.6211, 0.0362], ["Si", 0.6192, 0.3795, 0.0406], ["Si", 0.8703, 0.1293, 0.0406], ["Si", 0.6184, 0.8706, 0.0423], ["Si", 0.8674, 0.6251, 0.0379], ["Si", 0.018, 0.2244, 0.9979], ["Si", 0.2283, 0.026, 0.9997], ["Si", 0.9788, 0.7809, 0.0008], ["Si", 0.2734, 0.477, 0.987], ["Si", 0.4805, 0.2733, 0.9985], ["Si", 0.7567, 0.9829, 0.0032], ["Si", 0.513, 0.7314, 0.9999], ["Si", 0.7113, 0.5213, 0.9958], ["Tb", 0.8992, 0.3712, 0.4895], ["N", 0.064, 0.5861, 0.6212], ["O", 0.1838, 0.8927, 0.7893], ["O", 0.387, 0.5107, 0.6247], ["Tb", 0.7399, 0.9149, 0.5794], ["O", 0.232, 0.2639, 0.7585], ["O", 0.6856, 0.4744, 0.59], ["O", 0.7691, 0.7177, 0.6002], ["O", 0.2604, 0.6855, 0.8644], ["O", 0.3874, 0.1134, 0.8835], ["Tb", 0.4148, 0.5967, 0.8279], ["La", 0.2424, 0.6292, 0.6601], ["N", 0.1133, 0.9281, 0.8844], ["N", 0.1245, 0.2621, 0.8536], ["Tb", 0.492, 0.0214, 0.9346], ["N", 0.1149, 0.1156, 0.9809], ["La", 0.8738, 0.504, 0.6451], ["O", 0.1258, 0.1218, 0.4254], ["La", 0.0176, 0.1666, 0.6043], ["O", 0.2993, 0.9842, 0.9572], ["O", 0.5409, 0.9197, 0.6023], ["O", 0.2432, 0.4624, 0.7044], ["O", 0.5138, 0.5788, 0.7596], ["La", 0.2303, 0.7656, 0.9312], ["O", 0.9562, 0.2827, 0.9567], ["La", 0.1813, 0.1333, 0.9102], ["O", 0.2933, 0.046, 0.5503], ["O", 0.7867, 0.8275, 0.5229], ["N", 0.1164, 0.1776, 0.671], ["O", 0.3894, 0.8789, 0.4257], ["La", 0.462, 0.43, 0.5628], ["O", 0.5645, 0.046, 0.4483], ["La", 0.8042, 0.9861, 0.7488], ["O", 0.9041, 0.556, 0.5161], ["Tb", 0.401, 0.4198, 0.746], ["Tb", 0.7549, 0.9789, 0.4779], ["O", 0.6806, 0.3788, 0.5106], ["O", 0.9228, 0.281, 0.547], ["N", 0.6429, 0.0235, 0.7901], ["La", 0.5742, 0.6505, 0.6287], ["O", 0.7842, 0.7968, 0.4442], ["N", 0.9239, 0.4398, 0.7165], ["O", 0.2957, 0.5157, 0.5223], ["La", 0.6943, 0.8272, 0.8258], ["O", 0.4381, 0.746, 0.6753], ["O", 0.3017, 0.2658, 0.4503], ["Tb", 0.5133, 0.1246, 0.7475], ["O", 0.8341, 0.1211, 0.8854], ["O", 0.7668, 0.451, 0.9555], ["N", 0.1226, 0.7199, 0.5385], ["La", 0.7415, 0.5606, 0.7458], ["O", 0.988, 0.5282, 0.8859], ["La", 0.3569, 0.9336, 0.8374], ["O", 0.8663, 0.8841, 0.9898], ["O", 0.7933, 0.7712, 0.8893], ["Tb", 0.9229, 0.2393, 0.7006], ["O", 0.5698, 0.5867, 0.878], ["Tb", 0.5002, 0.7837, 0.7396], ["Tb", 0.4876, 0.0869, 0.5616], ["La", 0.6423, 0.193, 0.8371], ["O", 0.5546, 0.2163, 0.9584], ["O", 0.6299, 0.6199, 0.4221], ["O", 0.6689, 0.525, 0.6776], ["O", 0.2035, 0.299, 0.5801], ["Tb", 0.1781, 0.4772, 0.8704], ["O", 0.5056, 0.2929, 0.7895], ["La", 0.1885, 0.0651, 0.7435], ["O", 0.76, 0.21, 0.4519], ["O", 0.1067, 0.36, 0.4945], ["N", 0.3854, 0.3744, 0.9755], ["O", 0.4749, 0.7836, 0.806], ["La", 0.9121, 0.9232, 0.9162], ["O", 0.6585, 0.3297, 0.8916], ["La", 0.0984, 0.4893, 0.5572], ["Tb", 0.5579, 0.2744, 0.4696], ["Tb", 0.3121, 0.2664, 0.8217], ["O", 0.0399, 0.543, 0.4418], ["O", 0.3563, 0.0843, 0.7922], ["O", 0.6983, 0.7803, 0.7401], ["Tb", 0.6174, 0.7347, 0.9173], ["O", 0.709, 0.0254, 0.958], ["La", 0.2821, 0.3037, 0.6517], ["O", 0.4691, 0.8113, 0.9594], ["La", 0.7941, 0.4941, 0.8612], ["O", 0.4373, 0.2478, 0.5195], ["O", 0.6826, 0.0754, 0.5359], ["La", 0.0011, 0.7341, 0.4808], ["N", 0.2109, 0.5322, 0.9434], ["O", 0.8155, 0.3097, 0.8216], ["O", 0.8849, 0.3758, 0.418], ["La", 0.037, 0.7962, 0.5974], ["N", 0.029, 0.7424, 0.9549], ["Tb", 0.1136, 0.4211, 0.7537], ["O", 0.3761, 0.4094, 0.8694], ["O", 0.4645, 0.4536, 0.4476], ["La", 0.9928, 0.5206, 0.9562], ["La", 0.381, 0.9389, 0.6489], ["O", 0.7167, 0.1535, 0.7119], ["O", 0.5497, 0.9024, 0.8845], ["La", 0.6307, 0.2996, 0.6631], ["Tb", 0.9563, 0.1678, 0.8296], ["O", 0.5189, 0.6456, 0.5515], ["Tb", 0.3183, 0.7145, 0.5211], ["N", 0.2577, 0.4867, 0.7989], ["N", 0.8487, 0.2826, 0.6348], ["N", 0.6095, 0.6262, 0.977], ["Tb", 0.7248, 0.6212, 0.5413], ["O", 0.4144, 0.9708, 0.7167], ["O", 0.8931, 0.9243, 0.8133], ["N", 0.5323, 0.2397, 0.6034], ["O", 0.2076, 0.8344, 0.6383], ["N", 0.2461, 0.6973, 0.4587], ["Tb", 0.2411, 0.4756, 0.4601], ["Tb", 0.735, 0.2829, 0.5696], ["Tb", 0.7634, 0.2324, 0.9381], ["O", 0.4472, 0.2709, 0.7006], ["O", 0.7937, 0.6284, 0.8094], ["O", 0.9794, 0.1317, 0.7594], ["Tb", 0.2391, 0.2087, 0.5186], ["La", 0.0583, 0.7984, 0.8282], ["O", 0.9188, 0.9804, 0.597], ["Tb", 0.4994, 0.4229, 0.9178], ["O", 0.9566, 0.9745, 0.4561]]}, "structure_after_r2scan": {"lattice_angstrom": [[10.88, 0.0, 0.0], [0.0, 10.88, 0.0], [0.0, 0.0, 33.325]], "sites_fractional": [["Si", 0.0205, 0.0167, 0.4129], ["Si", 0.2355, 0.2148, 0.4102], ["Si", 0.9821, 0.4813, 0.4012], ["Si", 0.2848, 0.7665, 0.4143], ["Si", 0.4895, 0.9789, 0.4113], ["Si", 0.7845, 0.2591, 0.4059], ["Si", 0.525, 0.5182, 0.4076], ["Si", 0.7266, 0.7268, 0.4072], ["Si", 0.1337, 0.3676, 0.3679], ["Si", 0.3775, 0.1156, 0.3688], ["Si", 0.1315, 0.8699, 0.3733], ["Si", 0.3811, 0.628, 0.3683], ["Si", 0.6293, 0.3687, 0.3689], ["Si", 0.8856, 0.1164, 0.3667], ["Si", 0.6232, 0.8715, 0.3676], ["Si", 0.8709, 0.6254, 0.3653], ["Si", 0.0028, 0.2491, 0.326], ["Si", 0.2476, 0.9955, 0.3277], ["Si", 0.0036, 0.7531, 0.3281], ["Si", 0.2534, 0.5014, 0.3275], ["Si", 0.4986, 0.2475, 0.3279], ["Si", 0.7497, 0.9979, 0.3271], ["Si", 0.5003, 0.7506, 0.3255], ["Si", 0.748, 0.4968, 0.3258], ["Si", 0.125, 0.125, 0.2857], ["Si", 0.375, 0.375, 0.2857], ["Si", 0.125, 0.625, 0.2857], ["Si", 0.375, 0.875, 0.2857], ["Si", 0.625, 0.125, 0.2857], ["Si", 0.875, 0.375, 0.2857], ["Si", 0.625, 0.625, 0.2857], ["Si", 0.875, 0.875, 0.2857], ["Si", 0.0, 0.0, 0.2449], ["Si", 0.25, 0.25, 0.2449], ["Si", 0.0, 0.5, 0.2449], ["Si", 0.25, 0.75, 0.2449], ["Si", 0.5, 0.0, 0.2449], ["Si", 0.75, 0.25, 0.2449], ["Si", 0.5, 0.5, 0.2449], ["Si", 0.75, 0.75, 0.2449], ["Si", 0.125, 0.375, 0.204], ["Si", 0.375, 0.125, 0.204], ["Si", 0.125, 0.875, 0.204], ["Si", 0.375, 0.625, 0.204], ["Si", 0.625, 0.375, 0.204], ["Si", 0.875, 0.125, 0.204], ["Si", 0.625, 0.875, 0.204], ["Si", 0.875, 0.625, 0.204], ["Si", 0.0, 0.25, 0.1632], ["Si", 0.25, 0.0, 0.1632], ["Si", 0.0, 0.75, 0.1632], ["Si", 0.25, 0.5, 0.1632], ["Si", 0.5, 0.25, 0.1632], ["Si", 0.75, 0.0, 0.1632], ["Si", 0.5, 0.75, 0.1632], ["Si", 0.75, 0.5, 0.1632], ["Si", 0.125, 0.125, 0.1224], ["Si", 0.375, 0.375, 0.1224], ["Si", 0.125, 0.625, 0.1224], ["Si", 0.375, 0.875, 0.1224], ["Si", 0.625, 0.125, 0.1224], ["Si", 0.875, 0.375, 0.1224], ["Si", 0.625, 0.625, 0.1224], ["Si", 0.875, 0.875, 0.1224], ["Si", 0.9974, 0.0041, 0.0818], ["Si", 0.2482, 0.2549, 0.0807], ["Si", 0.9994, 0.5005, 0.0791], ["Si", 0.2488, 0.7491, 0.0808], ["Si", 0.4962, 0.0033, 0.0817], ["Si", 0.746, 0.2552, 0.0816], ["Si", 0.4939, 0.5049, 0.0809], ["Si", 0.7492, 0.7506, 0.0822], ["Si", 0.1282, 0.3788, 0.0364], ["Si", 0.3745, 0.1301, 0.0401], ["Si", 0.1262, 0.8802, 0.0419], ["Si", 0.3637, 0.6216, 0.0372], ["Si", 0.6209, 0.3807, 0.041], ["Si", 0.8694, 0.1313, 0.0411], ["Si", 0.6176, 0.8719, 0.0429], ["Si", 0.8681, 0.6268, 0.0387], ["Si", 0.0183, 0.2269, 0.9993], ["Si", 0.2268, 0.0274, 0.0008], ["Si", 0.9788, 0.7826, 0.0018], ["Si", 0.2742, 0.4799, 0.9881], ["Si", 0.4809, 0.2755, 0.9995], ["Si", 0.7569, 0.9839, 0.0042], ["Si", 0.5119, 0.7322, 0.0012], ["Si", 0.7135, 0.5244, 0.9968], ["Tb", 0.9022, 0.3809, 0.4892], ["N", 0.0644, 0.6011, 0.6206], ["O", 0.1802, 0.9002, 0.7887], ["O", 0.3861, 0.5195, 0.6252], ["Tb", 0.742, 0.9247, 0.5812], ["O", 0.2427, 0.2713, 0.7599], ["O", 0.6819, 0.4811, 0.59], ["O", 0.7674, 0.7255, 0.6008], ["O", 0.2662, 0.6957, 0.8647], ["O", 0.3826, 0.1181, 0.8853], ["Tb", 0.4191, 0.6046, 0.8291], ["La", 0.2395, 0.6379, 0.6612], ["N", 0.1148, 0.9362, 0.8851], ["N", 0.1271, 0.268, 0.8546], ["Tb", 0.4891, 0.0263, 0.9361], ["N", 0.1123, 0.1157, 0.9826], ["La", 0.8731, 0.5194, 0.6443], ["O", 0.1249, 0.1214, 0.4253], ["La", 0.0165, 0.1785, 0.6064], ["O", 0.2973, 0.9859, 0.9584], ["O", 0.5434, 0.9242, 0.6048], ["O", 0.2414, 0.4711, 0.7062], ["O", 0.5157, 0.5901, 0.7614], ["La", 0.2306, 0.7697, 0.9318], ["O", 0.9588, 0.2877, 0.9583], ["La", 0.1789, 0.1385, 0.9114], ["O", 0.2896, 0.0548, 0.557], ["O", 0.7907, 0.8367, 0.5247], ["N", 0.1171, 0.1917, 0.6731], ["O", 0.3873, 0.8761, 0.4268], ["La", 0.4619, 0.4367, 0.563], ["O", 0.5601, 0.0409, 0.4498], ["La", 0.8088, 0.9999, 0.7486], ["O", 0.9053, 0.563, 0.5175], ["Tb", 0.4023, 0.4302, 0.7471], ["Tb", 0.7544, 0.9823, 0.4777], ["O", 0.6804, 0.3803, 0.5101], ["O", 0.9255, 0.2892, 0.5478], ["N", 0.6532, 0.0395, 0.7907], ["La", 0.5693, 0.663, 0.6285], ["O", 0.7806, 0.7939, 0.4463], ["N", 0.9224, 0.457, 0.717], ["O", 0.2988, 0.5195, 0.5206], ["La", 0.6955, 0.8404, 0.8262], ["O", 0.4342, 0.7551, 0.6761], ["O", 0.3015, 0.2636, 0.4509], ["Tb", 0.517, 0.1363, 0.7477], ["O", 0.8396, 0.1285, 0.8875], ["O", 0.7703, 0.4564, 0.9564], ["N", 0.1289, 0.7276, 0.537], ["La", 0.7459, 0.5737, 0.7459], ["O", 0.9899, 0.5364, 0.8867], ["La", 0.3526, 0.9372, 0.839], ["O", 0.867, 0.8854, 0.9914], ["O", 0.7954, 0.7801, 0.8895], ["Tb", 0.9202, 0.2553, 0.7016], ["O", 0.5738, 0.5956, 0.8797], ["Tb", 0.5012, 0.7934, 0.7402], ["Tb", 0.4878, 0.0917, 0.5634], ["La", 0.646, 0.2083, 0.8374], ["O", 0.5559, 0.2201, 0.9595], ["O", 0.6288, 0.6193, 0.4226], ["O", 0.671, 0.5447, 0.6778], ["O", 0.2085, 0.3127, 0.5808], ["Tb", 0.1799, 0.4828, 0.8695], ["O", 0.5081, 0.3045, 0.7903], ["La", 0.1913, 0.0752, 0.7442], ["O", 0.7549, 0.2068, 0.451], ["O", 0.1081, 0.3645, 0.4956], ["N", 0.385, 0.3761, 0.9772], ["O", 0.4773, 0.7946, 0.8069], ["La", 0.9141, 0.9292, 0.9174], ["O", 0.6607, 0.3372, 0.8933], ["La", 0.1016, 0.5001, 0.5572], ["Tb", 0.5556, 0.275, 0.4694], ["Tb", 0.3176, 0.2698, 0.824], ["O", 0.0306, 0.5371, 0.4435], ["O", 0.3623, 0.0889, 0.7939], ["O", 0.6995, 0.7966, 0.7421], ["Tb", 0.6208, 0.7434, 0.9191], ["O", 0.7096, 0.0261, 0.959], ["La", 0.2844, 0.3132, 0.6527], ["O", 0.4665, 0.8127, 0.9611], ["La", 0.7967, 0.5064, 0.8618], ["O", 0.4366, 0.2499, 0.5208], ["O", 0.6835, 0.082, 0.537], ["La", 0.0052, 0.7371, 0.4795], ["N", 0.215, 0.5378, 0.9444], ["O", 0.8201, 0.3223, 0.8231], ["O", 0.8821, 0.3736, 0.4176], ["La", 0.0448, 0.8098, 0.5956], ["N", 0.0293, 0.7466, 0.9557], ["Tb", 0.1143, 0.4222, 0.7551], ["O", 0.381, 0.4184, 0.8706], ["O", 0.4632, 0.4533, 0.4468], ["La", 0.9964, 0.5239, 0.9562], ["La", 0.3784, 0.9486, 0.6492], ["O", 0.7183, 0.1676, 0.7123], ["O", 0.5474, 0.9074, 0.886], ["La", 0.6307, 0.3143, 0.6622], ["Tb", 0.9576, 0.1728, 0.8304], ["O", 0.5176, 0.6544, 0.5508], ["Tb", 0.3229, 0.7175, 0.5177], ["N", 0.2562, 0.4944, 0.8005], ["N", 0.8507, 0.2959, 0.6358], ["N", 0.6092, 0.6275, 0.9787], ["Tb", 0.7255, 0.6338, 0.5416], ["O", 0.4159, 0.9831, 0.7169], ["O", 0.8967, 0.939, 0.8142], ["N", 0.5307, 0.2447, 0.6048], ["O", 0.2045, 0.8427, 0.64], ["N", 0.2381, 0.6963, 0.4565], ["Tb", 0.2394, 0.4748, 0.4588], ["Tb", 0.7358, 0.2885, 0.5685], ["Tb", 0.7659, 0.2367, 0.9396], ["O", 0.4521, 0.2843, 0.7014], ["O", 0.8007, 0.6425, 0.8101], ["O", 0.9838, 0.151, 0.7607], ["Tb", 0.2382, 0.2147, 0.5212], ["La", 0.055, 0.8054, 0.8293], ["O", 0.9187, 0.9901, 0.6012], ["Tb", 0.5028, 0.4319, 0.92], ["O", 0.9558, 0.9733, 0.4547]]}, "definitions": "The barrier for holes is the channel's valence edge less the insulator's, and that for electrons is the insulator's conduction edge less the channel's. By our own rule, the glass's valence edge passes over one filled level for every 20 anions, which in oxides usually puts it 0.2 to 0.7 eV under the highest, and with nitrogen can put it further. Its conduction edge passes over up to as many empty levels that are spread over fewer than ten atoms.", "run_times": ["r²SCAN and HSE06 on the channel's crystal in our DFT code (8 atoms): 26 s on 16 vCPUs (Intel Xeon).", "melt, quench and vibrations of the glass with PET-MAD, 6 runs (95 atoms): 1,534 to 2,235 s each on 4 vCPUs (AMD EPYC).", "r²SCAN relaxation of the glass in our DFT code, 6 runs (95 atoms): 331 to 864 s each on 16 vCPUs (AMD EPYC, Intel Xeon).", "levels of the glass in our DFT code, once with HSE06 and twice with dielectric-dependent PBE0, 6 runs (95 atoms): 306 to 1,058 s each on 16 vCPUs (AMD EPYC, Intel Xeon).", "melt and quench of the insulator on the channel with PET-MAD, 10 runs (211 atoms): 550 to 1,166 s each on 16 vCPUs (AMD EPYC, Intel Xeon).", "r²SCAN relaxation of the stack in our DFT code, 10 runs (211 atoms): 179 to 381 s each on 16 vCPUs (AMD EPYC)."]}